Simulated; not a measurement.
{"formula": "LiYb(CO3)2", "space_group": "C2/c", "property": "magnetic ground state among collinear orders", "method": {"name": "r²SCAN", "program": "dft", "known_error": "On compounds of Ce, Yb and the actinides in our tests, it told rightly whether a magnet has a net moment or is an antiferromagnet in 29 of 41, and gave moments to 30 of 43 that have no magnetic order. Its competing phases and elements may have used any of our builds. Put on one zero, their energies agreed within 0.13 meV per atom in nine of ten, but about one magnetic run in fifty ended in another state."}, "notes": ["The moments are spins alone, and a site's is that within a sphere whose radius is about 0.4 of its atom's shortest bond.", "The values with spin–orbit coupling rest on a further run, with no atom moved and the spins started along c. All the others leave it out.", "r²SCAN binds trivalent Yb too weakly, by about 0.6 eV for each Yb atom beyond its usual error, and divalent YbCl₂ by 0.4, in our tests against measurement. It also puts Yb's filled 4f levels too high, which narrows the gap of a compound of divalent Yb or closes it.", "Beside the open 4f shell of trivalent Ce, Eu or Yb, the gap in r²SCAN usually opens at the 4f levels, and was 4 to 8 times too narrow in our tests on five oxides."], "caution": "Some of these results are doubtful; see the notes after them.", "values": {"magnetic_order": "antiferromagnetic", "kind_of_order_is_decided_in_this_method": true, "net_moment_μB_per_formula_unit": 0.0, "site_moments_μB": {"Yb": [0.88, -0.88]}, "with_spin_orbit": {"sizes_of_spin_moments_μB": {"Yb": 0.81}}, "without_it_on_the_same_k_points": {"sizes_of_spin_moments_μB": {"Yb": 0.88}}, "list_of_orders": [{"order": "spins opposed in none of the Yb–Yb pairs at 4.15 Å, all at 4.41 Å and all at 6.10 Å", "energy_meV_per_magnetic_atom": -1.3}, {"order": "spins opposed in half of the Yb–Yb pairs at 4.15 Å, all at 4.41 Å and half at 6.10 Å", "energy_meV_per_magnetic_atom": -1.2}, {"order": "the ground state's order (spins opposed in all of the Yb–Yb pairs at 4.15 Å, all at 4.41 Å and none at 6.10 Å)", "energy_meV_per_magnetic_atom": -1.1}, {"order": "spins opposed in none of the Yb–Yb pairs at 4.15 Å, half at 4.41 Å and half at 6.10 Å", "energy_meV_per_magnetic_atom": -0.7}, {"order": "parallel spins", "energy_meV_per_magnetic_atom": 0}]}, "structure": {"cell": {"a": 9.585, "b": 7.551, "c": 6.675, "beta": 123.56}, "sites": [["Li", "4e", 0, 0.2484, 0.25], ["Yb", "4e", 0, 0.8089, 0.25], ["C", "8f", 0.2285, 0.4504, 0.6303], ["O", "8f", 0.1177, 0.3312, 0.5638], ["O", "8f", 0.1183, 0.0729, 0.1899], ["O", "8f", 0.1994, 0.4025, 0.0198]], "relaxed_in": "r²SCAN", "starting_structure": "a guess, made by putting other elements into another crystal's structure, and relaxing or resizing it with learned potentials"}, "ground_state": {"method": "r²SCAN", "program": "dft", "energy_above_hull_meV_per_atom": 0}, "notes_on_the_results": {"notes": ["By their coarse meshes of k-points, the list's energies can be several meV off.", "Spins are opposed in all of the Yb–Yb pairs at 4.15 Å and in all at 4.41 Å. The spins form alternating (001) layers, 2.8 Å apart.", "This is the lowest state found from 11 collinear starts. The list's distances and energies, per Yb, are from rougher runs with fewer k-points, on the structure relaxed from parallel spins. With the full k-points, and relaxed only where that promised a gain, this state lies 1.1 meV per Yb below parallel spins. Relaxing this order promised next to no gain, so its structure is the one to which the parallel start relaxed. The order that is lowest in the list has no final run to set against this one, so the pattern of the opposed spins is in doubt. The list leaves out further states, from −0.5 up."]}}